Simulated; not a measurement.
{"formula": "CsMgMnBr5", "space_group": "C2/c", "property": "relaxed structure and formation energy", "method": {"name": "r²SCAN+U+rVV10 (U = 1.7 eV on Mn)", "program": "dft", "known_error": "On oxides and halides with a U in our tests, it missed measured formation enthalpies by 0.03 eV per atom and volumes by 2% on average. Its competing phases and elements may have used any of our builds. Put on one zero, their energies agreed within 0.13 meV per atom in nine of ten, but about one magnetic run in fifty ended in another state."}, "notes": ["A learned potential took the relaxation's first steps, and DFT finished it. No distortion of lower symmetry was looked for, except any that an order of spins or orbitals brings, so the crystal may be unstable against one.", "The hull is built from a list of measured and predicted phases of these elements, in the same method. Most of those were relaxed by a learned potential and then loosely by DFT, which in a few left the potential's cell as it was.", "The energies of the metals with a U, and of O₂, F₂ and Cl₂, each have a shift that is fitted to measured formation enthalpies.", "A label such as Br1 counts that element's sites, in the structure's order.", "The formation energy is relative to bcc Cs, hcp Mg, Mn's fitted energy and solid Br₂.", "Our list of phases has no other structure of this formula, so none was compared.", "Its gap is called direct or indirect in the zone of the magnetic cell, which is twice as large as the crystal's primitive cell and folds its bands.", "In our tests on five chlorides and bromides, the gap in r²SCAN with a U was up to 1.5 eV too narrow.", "r²SCAN+U+rVV10 can choose the wrong magnetic order, or give one to a crystal that really has none."], "values": {"formation_energy_eV_per_atom": -1.584, "energy_above_hull_meV_per_atom": 84, "band_gap_eV": 4.22, "gap_is_direct": true, "least_direct_gap_eV": 4.22, "density_g_per_cm3": 3.84, "volume_Å3_per_atom": 33.07, "magnetic_order": "antiferromagnetic", "kind_of_order_is_decided_in_this_method": true, "net_moment_μB_per_formula_unit": 0.0, "dimensions_of_bonding": 3, "is_polar": false, "nearest_neighbours_Å": {"Mn–Br": 2.51, "Mg–Br": 2.56, "Cs–Br": 3.46}, "neighbours": {"Cs": "9 Br at 3.46 to 4.09 Å", "Mg": "6 Br (2 at 2.56, 2 at 2.69 and 2 at 2.85 Å) [MgBr₆ octahedron, uneven bonds, angles 85 to 95°]", "Mn": "4 Br (2 at 2.51 and 2 at 2.54 Å) [MnBr₄ tetrahedron, angles 102 to 115°]", "Br1": "2 Mg at 2.56 Å (143° apart) and 1 Cs at 3.54 Å", "Br2": "1 Mn at 2.51 Å, 1 Mg at 2.69 Å and 2 Cs at 3.46 and 3.70 Å", "Br3": "1 Mn at 2.54 Å, 1 Mg at 2.85 Å and 2 Cs at 3.59 and 4.09 Å"}, "lowest_mixture_of_other_formulas": [{"formula": "CsMnBr3", "space_group": "P6_3/mmc", "share_of_atoms": 0.625, "formation_energy_eV_per_atom": -1.643, "structure_is_from": "the Materials Project"}, {"formula": "MgBr2", "space_group": "P-3m1", "share_of_atoms": 0.375, "formation_energy_eV_per_atom": -1.71, "structure_is_from": "the Materials Project"}], "energy_above_that_mixture_meV_per_atom": 84}, "structure": {"cell": {"a": 9.287, "b": 12.507, "c": 9.712, "beta": 110.25}, "sites": [["Cs", "4e", 0, 0.3487, 0.25], ["Mg", "4a", 0, 0, 0], ["Mn", "4e", 0, 0.6893, 0.25], ["Br", "4e", 0, 0.0656, 0.25], ["Br", "8f", 0.1084, 0.1958, 0.5976], ["Br", "8f", 0.1974, 0.4208, 0.9453]], "relaxed_in": "r²SCAN+U+rVV10 (U = 1.7 eV on Mn)", "before_relaxation": {"source": "a calculated one from the Alexandria database", "space_group": "C2/c", "cell": {"a": 9.603, "b": 12.783, "c": 9.935, "beta": 111.96}, "sites": [["Cs", "4e", 0, 0.3452, 0.25], ["Mg", "4a", 0, 0, 0], ["Mn", "4e", 0, 0.6925, 0.25], ["Br", "4e", 0, 0.0629, 0.25], ["Br", "8f", 0.1018, 0.1948, 0.5998], ["Br", "8f", 0.1966, 0.4209, 0.9305]]}}, "notes_on_the_results": {"notes": ["The lowest orders that were compared lie within 1 meV per magnetic atom of each other, so in this method the crystal would order only below about 10 K, if at all, unless other pairs of spins couple more strongly.", "Through its 6 Br, Mg shares corners with 2 Mg (Mg–Br–Mg 143°) and 4 Mn. Through its 4 Br, Mn shares corners with 4 Mg. That count leaves out Cs.", "Occupations of the d shells' natural orbitals, out of 1 for each spin, with U = 1.7 eV on Mn: Mn, majority 1.00 × 3, 0.99 × 2 and minority 0.08, 0.07, 0.06, 0.04, 0.03."]}, "run_times": {"relaxation_and_ground_state": ["The learned potential PET-OMat, first guess at the structure, which DFT may not use (16 atoms): 6 s on 4 vCPUs (AMD EPYC).", "r²SCAN+U+rVV10 single point, 16 runs (spin-polarised): from 5 s (16 atoms, 24 k-points, light settings) to 45 s (32 atoms, 48 k-points) on 16 vCPUs, summing to 4.2 min.", "r²SCAN+U+rVV10 relaxation (16 atoms, 3×3×3 k-mesh, spin-polarised, 6 steps): 28 s on 16 vCPUs (Intel Xeon).", "r²SCAN+U+rVV10 single point with band energies, 2 runs (32 atoms, 48 k-points, spin-polarised): 40 s (bands at 5 k-points) and 61 s (bands at 55 k-points) on 16 vCPUs.", "Together these used 1.7 vCPU-hours."]}}